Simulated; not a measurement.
{"formula": "SrThP2S8", "space_group": "P4_2/mbc", "property": "phonon spectrum", "method": {"name": "harmonic phonons by finite displacements in r²SCAN+rVV10", "program": "The DFT code for the forces and phonopy 4.13 for the interpolation, with our own scripts for the force constants and sums", "known_error": "In our tests of r²SCAN on insulators without moments, the highest optical frequency at Γ, without any longitudinal shift, was typically 1.3% from the measured one (91 crystals) and the entropy at 298 K 1.2% (62), with nine in ten within about 6 and 4%, but one soft polar mode was 30% too low."}, "notes": ["The force constants are from frozen waves at 6 distinct wavevectors, on a superlattice that is at least 19 Å across.", "The LO–TO splitting is from Born charges and ε∞ found by perturbation theory with r²SCAN.", "The optical frequencies at Γ are without the shift of the longitudinal modes.", "The sums over the modes are given whether or not the crystal survives to each temperature, and leave out anharmonicity and thermal expansion.", "An instability between the calculated wavevectors could be missed, as could a weak one to a uniform strain.", "The Debye temperature is that of a Debye spectrum with the same mean frequency, and can lie far from the usual one, which rests on the sound waves.", "The dispersion's lines are in the reciprocal axes of the conventional cell, and run from Γ up to the wave that doubles the primitive cell. A point with * is interpolated, which is least sure for the lowest branches, and can make a real mode imaginary. At ζ = 0 the longitudinal modes have their shift for that direction. Only the lowest and the highest modes are listed, and … stands for the rest.", "The vibrations are calculated without spin–orbit coupling, which can shift them with such heavy atoms.", "The remaining notes are on the crystal's structure and ground state.", "The gap in r²SCAN+rVV10 is typically 20 to 30% too narrow, by our tests."], "structure": {"cell": {"a": 11.064, "c": 9.702}, "sites": [["Sr", "4d", 0, 0.5, 0.25], ["Th", "4b", 0, 0, 0.25], ["P", "8h", 0.0353, 0.2414, 0], ["S", "8h", 0.136, 0.0833, 0], ["S", "8h", 0.1369, 0.3911, 0], ["S", "16i", 0.0712, 0.7638, 0.1725]], "relaxed_in": "r²SCAN+rVV10", "starting_structure": "a calculated one from the Materials Project"}, "values": {"has_imaginary_modes": false, "highest_frequency_cm-1": 620, "optical_frequencies_at_gamma_cm-1": [34, 34, 49, 57, 57, 60, 60, 64, 64, 67, 70, 70, 74, 74, 75, 76, 81, 81, 81, 89, 90, 92, 92, 94, 94, 94, 95, 96, 99, 101, 105, 110, 115, 118, 118, 123, 123, 125, 125, 128, 129, 129, 134, 135, 135, 135, 135, 141, 144, 145, 147, 153, 157, 161, 161, 171, 171, 181, 181, 182, 183, 183, 184, 184, 187, 187, 190, 190, 191, 196, 196, 201, 205, 208, 208, 212, 212, 249, 249, 255, 255, 256, 257, 258, 259, 260, 260, 260, 263, 263, 268, 268, 277, 277, 278, 282, 282, 282, 284, 299, 304, 305, 305, 305, 312, 312, 316, 322, 322, 415, 416, 417, 417, 417, 420, 420, 420, 527, 528, 534, 534, 536, 536, 540, 545, 547, 547, 547, 553, 559, 560, 560, 572, 590, 590, 599, 603, 603, 606, 609, 618], "highest_longitudinal_frequency_at_gamma_cm-1": 620, "frequencies_at_zone_boundary_cm-1": {"X": [26, 26, 32, 32, 47, 47, 58, 58, 59, 59, 63, 63, 63, 63, 69, 69, 74, 74, 75, 75, 80, 80, 88, 88, 94, 94, 96, 96, 97, 97, 99, 99, 105, 105, 107, 107, 118, 118, 125, 125, 126, 126, 129, 129, 132, 132, 132, 132, 143, 143, 144, 144, 147, 147, 154, 154, 165, 165, 167, 167, 182, 182, 182, 182, 184, 184, 186, 186, 187, 187, 189, 189, 201, 201, 203, 203, 208, 208, 211, 211, 251, 251, 252, 252, 257, 257, 260, 260, 260, 260, 261, 261, 265, 265, 272, 272, 278, 278, 280, 280, 285, 285, 303, 303, 306, 306, 309, 309, 318, 318, 322, 322, 414, 414, 418, 418, 419, 419, 419, 419, 528, 528, 535, 535, 538, 538, 545, 545, 545, 545, 551, 551, 557, 557, 568, 568, 591, 591, 601, 601, 607, 607, 619, 619], "Z": [32, 32, 40, 40, 46, 46, 49, 49, 57, 57, 62, 62, 63, 63, 73, 73, 80, 80, 81, 81, 86, 86, 90, 90, 92, 92, 92, 92, 96, 96, 97, 97, 104, 104, 106, 106, 120, 120, 123, 123, 126, 126, 129, 129, 135, 135, 138, 138, 140, 140, 143, 143, 148, 148, 155, 155, 163, 163, 168, 168, 183, 183, 183, 183, 184, 184, 185, 185, 187, 187, 193, 193, 196, 196, 202, 202, 208, 208, 212, 212, 247, 247, 253, 253, 257, 257, 259, 259, 263, 263, 263, 263, 274, 274, 275, 275, 276, 276, 279, 279, 287, 287, 292, 292, 304, 304, 311, 311, 319, 319, 320, 320, 416, 416, 418, 418, 418, 418, 419, 419, 532, 532, 533, 533, 534, 534, 535, 535, 553, 553, 554, 554, 558, 558, 574, 574, 596, 596, 599, 599, 602, 602, 613, 613], "M": [35, 35, 37, 37, 52, 52, 52, 52, 56, 56, 60, 60, 64, 64, 69, 69, 74, 74, 76, 76, 82, 82, 89, 89, 94, 94, 96, 96, 97, 97, 100, 100, 104, 104, 106, 106, 114, 114, 125, 125, 128, 128, 129, 129, 135, 135, 137, 137, 141, 141, 144, 144, 144, 144, 154, 154, 162, 162, 172, 172, 175, 175, 182, 182, 183, 183, 186, 186, 187, 187, 190, 190, 204, 204, 205, 205, 206, 206, 209, 209, 251, 251, 253, 253, 257, 257, 259, 259, 260, 260, 260, 260, 268, 268, 271, 271, 277, 277, 282, 282, 283, 283, 302, 302, 307, 307, 308, 308, 321, 321, 322, 322, 416, 416, 416, 416, 419, 419, 420, 420, 528, 528, 532, 532, 542, 542, 543, 543, 546, 546, 549, 549, 559, 559, 567, 567, 592, 592, 605, 605, 606, 606, 617, 617], "R": [37, 37, 44, 44, 46, 46, 51, 51, 58, 58, 59, 59, 64, 64, 70, 70, 80, 80, 84, 84, 88, 88, 88, 88, 90, 90, 90, 90, 96, 96, 99, 99, 104, 104, 106, 106, 121, 121, 123, 123, 126, 126, 129, 129, 136, 136, 140, 140, 142, 142, 145, 145, 146, 146, 147, 147, 166, 166, 166, 166, 178, 178, 182, 182, 186, 186, 186, 186, 188, 188, 189, 189, 201, 201, 202, 202, 207, 207, 212, 212, 250, 250, 250, 250, 258, 258, 258, 258, 263, 263, 265, 265, 272, 272, 275, 275, 278, 278, 278, 278, 286, 286, 290, 290, 307, 307, 314, 314, 318, 318, 320, 320, 417, 417, 417, 417, 418, 418, 419, 419, 533, 533, 533, 533, 534, 534, 534, 534, 553, 553, 555, 555, 561, 561, 563, 563, 599, 599, 599, 599, 608, 608, 610, 610], "A": [44, 44, 44, 44, 54, 54, 54, 54, 56, 56, 56, 56, 62, 62, 62, 62, 84, 84, 84, 84, 86, 86, 86, 86, 92, 92, 92, 92, 96, 96, 96, 96, 105, 105, 105, 105, 121, 121, 121, 121, 131, 131, 131, 131, 138, 138, 138, 138, 144, 144, 144, 144, 144, 144, 144, 144, 166, 166, 166, 166, 177, 177, 177, 177, 185, 185, 185, 185, 190, 190, 190, 190, 204, 204, 204, 204, 208, 208, 208, 208, 251, 251, 251, 251, 258, 258, 258, 258, 265, 265, 265, 265, 272, 272, 272, 272, 279, 279, 279, 279, 285, 285, 285, 285, 313, 313, 313, 313, 318, 318, 318, 318, 417, 417, 417, 417, 418, 418, 418, 418, 533, 533, 533, 533, 534, 534, 534, 534, 557, 557, 557, 557, 559, 559, 559, 559, 604, 604, 604, 604, 605, 605, 605, 605]}, "dispersion_cm-1": {"(ζ, 0, 0)": {"ζ = 0": [0, 0, 0, 34, 34, 49, 57, 57, 60, 60, 64, 64, 67, 70, 70, 74, 74, 75, 76, 81, 81, 81, 89, 90, "…", 603, 606, 609, 618, 620], "ζ = 1/4*": [15, 17, 27, 32, 41, 44, 57, 58, 60, 60, 63, 64, 68, 68, 70, "…", 603, 606, 609, 618, 619], "ζ = 1/2": [26, 26, 32, 32, 47, 47, 58, 58, 59, 59, 63, 63, 63, 63, 69, 69, 74, 74, 75, 75, 80, 80, 88, 88, 94, 94, 96, 96, 97, 97, "…", 568, 568, 591, 591, 601, 601, 607, 607, 619, 619]}, "(ζ, ζ, 0)": {"ζ = 0": [0, 0, 0, 34, 34, 49, 57, 57, 60, 60, 64, 64, 67, 70, 70, 74, 74, 75, 76, 81, 81, 81, 89, 90, "…", 603, 606, 609, 618, 620], "ζ = 1/4*": [17, 23, 37, 38, 41, 43, 55, 58, 59, 60, 63, 64, 64, 68, 70, "…", 604, 606, 608, 618, 618], "ζ = 1/2": [35, 35, 37, 37, 52, 52, 52, 52, 56, 56, 60, 60, 64, 64, 69, 69, 74, 74, 76, 76, 82, 82, 89, 89, 94, 94, 96, 96, 97, 97, "…", 567, 567, 592, 592, 605, 605, 607, 607, 617, 617]}, "(0, 0, ζ)": {"ζ = 0": [0, 0, 0, 34, 34, 49, 57, 57, 60, 60, 64, 64, 67, 70, 70, 74, 74, 75, 77, 81, 81, 81, 89, 90, "…", 599, 603, 603, 606, 609, 618], "ζ = 1/4*": [19, 19, 36, 36, 40, 52, 52, 54, 56, 56, 60, 60, 65, 65, 67, 76, 77, 81, 81, 83, 84, 84, 87, "…", 600, 602, 602, 605, 610, 617], "ζ = 1/2": [32, 32, 40, 40, 46, 46, 49, 49, 57, 57, 62, 62, 63, 63, 73, 73, 80, 80, 81, 81, 86, 86, 90, 90, 92, 92, 92, 92, 96, 96, "…", 574, 574, 596, 596, 599, 599, 602, 602, 613, 613]}}, "density_of_states": {"bin_width_cm-1": 40, "percent_of_modes": [2, 11, 13, 13, 12, 5, 13, 8, 1, 0, 6, 0, 0, 10, 3, 4]}, "mean_frequency_cm-1": 248, "mean_frequency_by_element_cm-1": {"Sr": 102, "Th": 95, "P": 412, "S": 245}, "debye_temperature_of_the_mean_frequency_K": 477, "widest_gap_cm-1": 107, "branch_groups": [{"branches": 80, "range_cm-1": [0, 212], "kinetic_energy_percent": {"S": 62, "Sr": 15, "Th": 14}}, {"branches": 32, "range_cm-1": [247, 323], "kinetic_energy_percent": {"S": 91}}, {"branches": 8, "range_cm-1": [414, 420], "kinetic_energy_percent": {"S": 99}}, {"branches": 16, "range_cm-1": [527, 575], "kinetic_energy_percent": {"P": 61, "S": 38}}, {"branches": 8, "range_cm-1": [590, 620], "kinetic_energy_percent": {"P": 62, "S": 38}}], "zero_point_energy_meV_per_atom": 46.2, "vibrational_free_energy_meV_per_atom": {"50 K": 46, "100 K": 42, "200 K": 26, "298 K": 1, "600 K": -117, "1000 K": -330}, "vibrational_entropy_J_per_K_mol_atoms": {"50 K": 3.5, "100 K": 9.8, "200 K": 20.7, "298 K": 28.7, "600 K": 44.8, "1000 K": 57.2}, "isochoric_heat_capacity_J_per_K_mol_atoms": {"50 K": 6.1, "100 K": 12.4, "200 K": 18.8, "298 K": 21.5, "600 K": 23.9, "1000 K": 24.6}, "isochoric_specific_heat_at_298_K_J_per_g_K": 0.404, "mean_on_site_force_constant_N_per_m": {"Sr": 63, "Th": 180, "P": 385, "S": 151}, "rms_displacement_along_one_axis_at_298_K_Å": {"Sr": 0.121, "Th": 0.099, "P": 0.103, "S": 0.121}, "rms_displacement_along_one_axis_at_0_K_Å": {"Sr": 0.048, "Th": 0.033, "P": 0.048, "S": 0.057}, "rms_displacement_by_axis_at_298_K_Å": {"Sr": {"c": 0.11, "perpendicular to c": 0.126}, "Th": {"c": 0.085, "perpendicular to c": 0.105}, "P": {"c": 0.094, "perpendicular to c": 0.108}, "S": {"c": 0.117, "perpendicular to c": 0.123}}}, "ground_state": {"method": "r²SCAN+rVV10", "program": "dft", "energy_above_hull_meV_per_atom": 0, "magnetic_order": "none"}, "notes_on_the_results": {"notes": ["The zone's boundary is listed only where a wave doubles the cell. The softest mode there has 41% of its kinetic energy on Th, 35% on S and 16% on Sr, and moves the atoms mostly perpendicular to c."]}, "run_times": {"this_property": ["r²SCAN+rVV10 single point, 92 runs: from 14 s (48 atoms, 16 k-points) to 2.0 min (96 atoms, 2×2×2 k-mesh) on 16 vCPUs, summing to 79 min.", "r²SCAN DFPT permittivity and Born charges with their ground state (48 atoms, 3×3×3 k-mesh, further k-points of its own for the field's response): 58 s on 16 vCPUs (AMD EPYC).", "phonopy, phonon spectrum and thermal properties from given force constants (48 atoms): 14 s on 4 vCPUs (Intel Xeon).", "phonopy, phonon density of states from given force constants (48 atoms): 3 s on 4 vCPUs (Intel Xeon).", "phonopy, phonon dispersion from given force constants (48 atoms): 3 s on 4 vCPUs (Intel Xeon).", "Together these used 21 vCPU-hours."]}}